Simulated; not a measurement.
{"formula": "Li2Ba3UO6", "space_group": "C2/m", "property": "altermagnetism and spin splitting", "method": {"name": "r²SCAN+U (U = 1 eV on uranium)", "program": "dft", "known_error": "Its classing of a given order agreed with a second analysis for all 137 antiferromagnets in our tests, so it is as sure as the calculated order and structure."}, "notes": ["These values belong to the calculated collinear order, which may well not be the real one, and another order would have others.", "The values leave out spin–orbit coupling.", "The remaining notes are on the crystal's structure and ground state.", "The moments on uranium are the spins alone, without the orbital moment, which opposes the spin and is usually as large or larger. The real moments on uranium, and their order, may be quite different, or they may vanish.", "r²SCAN+U can choose the wrong magnetic order, or give one to a crystal that really has none."], "caution": "The crystal's structure or ground state is in some doubt; see the notes after the results.", "values": {"is_altermagnet": false, "largest_spin_moment_within_a_sphere_μB": 0.9}, "structure": {"cell": {"a": 10.452, "b": 6.013, "c": 7.126, "beta": 90.36}, "sites": [["Li", "4i", 0.3362, 0, 0.2287], ["Ba", "2a", 0, 0, 0], ["Ba", "4i", 0.3358, 0, 0.6433], ["U", "2c", 0, 0, 0.5], ["O", "4i", 0.1744, 0, 0.3415], ["O", "8j", 0.0715, 0.2497, 0.6902]], "relaxed_in": "r²SCAN+U (U = 1 eV on uranium)", "starting_structure": "a calculated one from the Alexandria database"}, "ground_state": {"method": "r²SCAN+U", "program": "dft", "energy_above_hull_meV_per_atom": 56, "magnetic_order": "antiferromagnetic"}, "notes_on_the_results": {"notes": ["In the calculated order, spins are parallel out to 6.01 Å, and opposed in all of the U–U pairs at 6.03 Å and in all at 7.13 Å. The real crystal's pattern can be another.", "It isn't an altermagnet, since a translation takes one spin's atoms to the other's, which makes the two spins' bands the same at every k-point. None of the orders that were searched is one.", "The remaining notes are on the crystal's structure and ground state.", "The crystal's relaxation began in space group P-3m1 with 12 atoms in the primitive cell, and didn't keep that symmetry.", "The crystal comes out as a metal with its U, which suits insulators: a U favours moments, and an order of charges or orbitals that would open a gap can be missed."]}}